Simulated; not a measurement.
{"formula": "NpTe3", "space_group": "Cmcm", "property": "electric field gradients and quadrupole couplings", "method": {"name": "r²SCAN+rVV10", "program": "dft", "known_error": "In our tests on 74 crystals, none a known magnet or with a U, 83 quadrupole couplings lay typically 10% from the measured ones, but small ones can be far off, and in four salts with nearly degenerate d orbitals Fe's Mössbauer splittings were mostly 1.6 to 3 times too large."}, "notes": ["The gradients are for atoms at rest. Vzz is the tensor's principal value of largest size. A site's number counts its element's sites in the structure's order.", "Spin–orbit coupling is left out, which can move the gradients at and beside Np and Te. In our tests it moved some heavy elements' by next to nothing, and Bi's in Bi₂Se₃ by over half.", "The gradients are those of the magnetic state, whose order, uneven filling of the orbitals or slight distortion can give a site a gradient or an asymmetry that the structure's symmetry forbids. Where it makes a site's atoms differ, the largest is given.", "The remaining notes are on the crystal's structure and ground state.", "A partly filled 5f shell has several states in r²SCAN, and a calculation can end in one that is up to 0.1 eV per atom above the lowest, with another gap and another ranking of the magnetic orders. In our tests, r²SCAN's volumes for metals with moments on uranium, plutonium or americium ran from 6% too small to 15% too large.", "The ground state's moments on neptunium are the spins alone, without the orbital moments that spin–orbit coupling brings. The real moments on neptunium, and their order, may be quite different, and in many such metals they vanish.", "DFT can miss strong correlation in the 5f bands of neptunium, so the real states at the Fermi level may be quite different.", "r²SCAN+rVV10 can give a metal moments that are too large, or that the real one lacks, and can choose the wrong order."], "caution": "Some of these results are doubtful; see the notes after them.", "values": {"sites": {"Np": {"Vzz_1e21_V_per_m2": null}, "Te1": {"Vzz_1e21_V_per_m2": -4.34, "asymmetry": 0.29, "Vzz_axis": "along b (towards a neighbouring Np)"}, "Te2": {"Vzz_1e21_V_per_m2": -59.3, "asymmetry": 0.11, "Vzz_axis": "along b"}, "Te3": {"Vzz_1e21_V_per_m2": -58.3, "asymmetry": 0.07, "Vzz_axis": "along b"}}}, "structure": {"cell": {"a": 4.352, "b": 25.942, "c": 4.372}, "sites": [["Np", "4c", 0, 0.1695, 0.25], ["Te", "4c", 0, 0.2956, 0.25], ["Te", "4c", 0, 0.5718, 0.25], ["Te", "4c", 0, 0.9271, 0.25]], "relaxed_in": "r²SCAN+rVV10", "starting_structure": "a calculated one from the Materials Project"}, "ground_state": {"method": "r²SCAN+rVV10", "program": "dft", "energy_above_hull_meV_per_atom": 0, "magnetic_order": "antiferromagnetic", "kind_of_order_is_decided_in_this_method": false}, "notes_on_the_results": {"notes": ["In 10²¹ V/m², Vzz comes out as +1.36 (asymmetry 0.75) at Np. That isn't given as a value, since the f shell may be partly filled, and this calculation can't be relied on for which of its orbitals are filled.", "At Te1, a coarser mesh of k-points changes the gradient by 5%.", "By Löwdin's projections, Te1's p orbital along the axis of Vzz holds 1.51 electrons, and the two across it 1.46 each on average; Te2's p orbital along the axis of Vzz holds 1.66 electrons, and the two across it 1.21 each on average; Te3's p orbital along the axis of Vzz holds 1.65 electrons, and the two across it 1.21 each on average. These counts move charge from anions to cations, so they compare only between sites with like neighbours, and to about 0.03 electron. In our tests such counts followed large changes of a gradient, but not always those of about 10%.", "The remaining notes are on the crystal's structure and ground state.", "Spin–orbit coupling takes the ground state's density of states at the Fermi level from 0.28 to 0.36 per eV per atom.", "Its orders lie further apart than couplings of spins could put them, mostly by their fillings of the 5f orbitals, so the order is in doubt."]}, "run_times": {"this_property": ["r²SCAN+rVV10 single point with electric field gradients, with its SCF unconverged, 4 runs (16 atoms, spin-polarised): from 6.3 min (192 k-points) to 38 min (432 k-points) on 16 vCPUs (AMD EPYC), summing to 73 min.", "r²SCAN+rVV10 single point with electric field gradients, 2 runs (16 atoms, spin-polarised): 16 min (192 k-points) and 55 min (432 k-points) on 32 vCPUs.", "r²SCAN+rVV10 single point, with its SCF unconverged (16 atoms, 192 k-points, spin-polarised): 8.6 min on 16 vCPUs (AMD EPYC).", "r²SCAN+rVV10 single point (16 atoms, 192 k-points, spin-polarised): 16 min on 32 vCPUs (AMD EPYC).", "Together these used 68 vCPU-hours."]}}